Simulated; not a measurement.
{"formula": "ZnAs2", "space_group": "I4_122", "property": "orbital make-up of the electronic states", "method": {"name": "r²SCAN, with Löwdin's projections of the states", "program": "our DFT code", "known_error": "In our tests on 61 crystals, our DFT code and VASP agreed within 0.05 eV on a centre and 1 point on a share nine times in ten, but another choice of orbitals often changes a share by 10 to 60% of itself, and typically moves a centre by 0.1 eV, or by 0.3 for an early metal's d and 0.7 for a metal's p."}, "notes": ["Our DFT code projects the states on free atoms' orbitals, made orthogonal by Löwdin's method, and our own script averages over energy, so counts and shares are approximate.", "A shell's centre is the mean energy of the middle 80% of its filled states, over all its element's atoms, and its marks are the means around their 10% and 90% points. Its count includes its share of the bonds, so a formally empty shell has one too.", "In our tests against measurement (in arXiv:1505.05245 and arXiv:2007.11150), r²SCAN put the d states of Zn and Cd 1.6 to 3.2 eV too high.", "Energies are from the valence-band top, and states are counted down to −17 eV. A shell may have gaps between its marks, so its centre is a mean and needn't be a level. Weight in a distant band can pull a mark far out, and the centre too.", "The shares of the highest filled and the lowest empty state are means over any states that are degenerate with them. Those within 0.3 eV can differ, since a flatter band nearby can outweigh that state."], "caution": "Some of these results are doubtful; see the notes after them.", "values": {"filled_shells": {"Zn 3d": {"electrons_per_atom": 10.0, "centre_eV": -6.86, "lower_mark_eV": -7.1, "upper_mark_eV": -6.5}, "As 4s": {"electrons_per_atom": 1.8, "centre_eV": -10.42, "lower_mark_eV": -13.4, "upper_mark_eV": -4.5}, "As 4p": {"electrons_per_atom": 3.7, "centre_eV": -2.88, "lower_mark_eV": -7.8, "upper_mark_eV": -0.7}}, "shares_within_0.3_eV_of_the_valence_band_top_percent": {"As 4p": 88, "Zn 3d": 3, "As 4s": 2, "the rest": 7}, "shares_within_0.3_eV_of_the_conduction_band_bottom_percent": {"As 4s": 22, "As 4p": 15, "the rest": 63}, "shares_of_the_highest_filled_state_percent": {"As 4p": 93, "Zn 3d": 2, "the rest": 5}, "shares_of_the_lowest_empty_state_percent": {"As 4s": 23, "As 4p": 12, "the rest": 65}}, "structure": {"cell": {"a": 7.655, "c": 4.396}, "sites": [["Zn", "4a", 0, 0, 0], ["As", "8f", 0.4504, 0.25, 0.125]], "relaxed_in": "r²SCAN", "starting_structure": "a calculated one from the Alexandria database"}, "ground_state": {"method": "r²SCAN", "program": "our DFT code", "energy_above_hull_meV_per_atom": 82, "magnetic_order": "none"}, "notes_on_the_results": {"notes": ["The rest of the states lies in shells that aren't named, such as most elements' outer s, or in no orbital, as between the atoms. At the conduction-band bottom it is so large that the named shells are a poor description. Most metals' empty p shells aren't projected on, so their neighbours' counts and shares take in part of that weight.", "The remaining notes are on the crystal's structure and ground state.", "The crystal lies 82 meV per atom above another structure of this formula, a measured one (COD 2106677) in space group P2_1/c.", "At its size, the gap in r²SCAN is typically 20 to 40% too narrow, by our tests, and can be under half the real one."]}, "run_times": {"this_property": ["Our DFT code, r²SCAN single point with density of states (6 atoms, 8×8×8 k-mesh, 15×15×15 k-mesh for the density of states): 17 s on 16 vCPUs (AMD EPYC)."]}}